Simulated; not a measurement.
{"material": "amorphous Ge₂₅As₁₅Te₆₀", "nominal_atomic_percent": {"As": 15.0, "Ge": 25.0, "Te": 60.0}, "how_its_cells_were_made": "A learned potential (a NEP) cooled 6 melts of about 100 atoms (starting temperature 1200 K) at 0.7 K/ps, under 0.3 GPa, and another, PET-MAD, annealed them. VASP, in r²SCAN+rVV10 without spin, then relaxed each glass's atoms and volume at 0 K. The melts were cooled under a load, which was chosen to bring six trial glasses near their measured densities. So fast a quench leaves more disorder than a real glass has, and the composition may really crystallise or unmix.", "cell": "Number 6 of 6. One cell's values scatter about the glass's.", "atoms_in_the_cell": {"As": 16, "Ge": 26, "Te": 62}, "structure": {"method": "A learned potential's quench, last relaxed in r²SCAN+rVV10 by our DFT code.", "cubic_cell_side_angstrom": 14.979, "positions_angstrom": {"As": [[1.78, 0.97, 8.03], [14.44, 4.64, 6.75], [11.52, 4.22, 1.48], [3.38, 13.24, 13.3], [7.4, 2.19, 12.4], [1.74, 5.46, 6.16], [3.48, 4.17, 7.41], [2.3, 3.76, 4.44], [9.77, 9.42, 5.04], [7.06, 0.25, 0.54], [6.15, 13.98, 4.2], [11.76, 3.12, 3.72], [4.39, 6.05, 8.81], [9.01, 0.76, 8.68], [1.41, 11.6, 2.54], [12.11, 14.67, 11.31]], "Ge": [[7.7, 2.15, 2.01], [1.77, 12.34, 6.34], [8.76, 4.39, 8.78], [6.69, 9.25, 9.15], [6.32, 10.88, 14.58], [9.64, 11.79, 4.53], [0.48, 12.67, 0.49], [11.95, 3.99, 9.44], [0.33, 12.88, 9.86], [13.4, 6.62, 10.33], [0.72, 1.54, 11.69], [9.44, 3.2, 0.57], [7.38, 9.15, 5.59], [10.95, 6.86, 7.26], [5.69, 3.35, 3.0], [12.22, 0.17, 0.98], [4.01, 9.4, 11.96], [2.45, 9.27, 1.01], [10.43, 6.04, 2.66], [0.52, 6.42, 13.54], [5.22, 14.69, 2.02], [7.15, 6.81, 2.57], [2.84, 5.53, 10.66], [10.42, 14.28, 2.63], [13.53, 4.83, 4.37], [9.32, 12.43, 10.6]], "Te": [[1.97, 4.32, 14.2], [0.55, 4.57, 2.65], [4.77, 8.59, 14.73], [11.3, 13.36, 9.18], [10.84, 9.8, 7.4], [4.25, 5.03, 12.82], [4.6, 11.88, 4.59], [4.84, 0.88, 5.38], [11.76, 7.69, 13.48], [8.34, 9.7, 12.89], [1.06, 3.76, 10.03], [9.13, 7.52, 0.96], [8.74, 12.22, 2.14], [14.18, 10.28, 3.1], [0.88, 8.59, 4.62], [14.97, 8.32, 0.22], [13.74, 7.11, 7.52], [13.13, 5.29, 13.18], [1.32, 0.17, 0.25], [3.82, 10.2, 9.15], [9.33, 9.79, 10.06], [14.36, 10.8, 6.44], [7.28, 7.28, 7.39], [5.39, 1.51, 13.96], [1.33, 7.57, 11.29], [8.35, 4.48, 13.53], [9.02, 1.1, 3.99], [10.58, 6.46, 9.99], [13.59, 1.42, 10.0], [8.44, 13.01, 6.53], [5.42, 11.87, 12.2], [6.88, 2.28, 8.11], [0.07, 10.35, 9.13], [10.49, 1.23, 14.18], [13.0, 9.16, 11.35], [0.86, 1.76, 5.51], [9.89, 2.53, 10.54], [6.17, 7.81, 11.36], [13.98, 13.04, 12.12], [6.3, 11.28, 6.96], [12.38, 7.15, 3.98], [14.88, 14.05, 7.49], [3.66, 1.85, 2.22], [5.94, 9.01, 3.38], [4.07, 12.63, 0.95], [11.78, 13.28, 4.65], [2.56, 14.13, 10.49], [12.85, 12.57, 0.45], [8.48, 5.35, 4.31], [5.35, 5.35, 1.37], [2.54, 7.25, 2.84], [9.72, 12.22, 13.17], [13.47, 1.16, 3.23], [5.28, 4.72, 5.41], [7.42, 14.23, 10.13], [1.26, 13.76, 4.07], [14.06, 1.46, 14.25], [2.99, 8.0, 7.69], [1.63, 11.22, 13.49], [3.98, 14.53, 7.7], [5.67, 3.11, 10.59], [10.75, 3.72, 7.01]]}}, "density": {"method": "The volume that VASP's r²SCAN+rVV10 gave after the learned potential's quench.", "known_error": "It was about 4% under the measured density in 32 chalcogenide glasses and films.", "g_per_cm3": 5.43}, "thermal_conductivity": {"method": "Calculated by the harmonic theory of Allen and Feldman, in r²SCAN+rVV10 without spin, by our plane-wave PAW DFT code. That relaxed the cell's atoms again at its volume, to 0.003 eV/Å, and found its force constants by perturbation theory, at 300 eV and Γ. They were interpolated to 4×4×4 wavevectors. The long-ranged forces of the Born charges are left out in this cell, where the filled and empty levels at that k-point, which may be a defect's, lie within 0.5 eV, and the levels there are smeared by 0.05 eV. A mode's diffusivity sums its couplings to the others by the heat flux, and we gave that sum's delta function a Gaussian's standard deviation of 0.29 meV, which is four spacings of the lower half of the modes. The modes have Bose–Einstein statistics, and the structure is frozen at every temperature. Anharmonicity, the long free paths of sound waves, any electrons' heat and a film's interfaces are left out.", "known_error": "It usually reads low, and it failed its check on changes. For about 35 chalcogenide glasses and films at room temperature, it gave a median of about 0.75 of the measured value, and 0.6 to 1.15 for eight in ten. Most bulk selenides read about 0.7, as did Ge₂Sb₂Te₅, the best-measured film, while one laboratory's films and two Te-rich glasses mostly read high. It followed the changes among bulk Ge–Ga–Se glasses, but among like tellurides it did worse than assuming none. Other temperatures are unchecked, and many such glasses soften or crystallise below 600 K.", "at_300_k_w_per_m_k": 0.147, "along_x_y_and_z_at_300_k_w_per_m_k": [0.141, 0.142, 0.156], "by_temperature_w_per_m_k": {"100 K": 0.138, "150 K": 0.143, "200 K": 0.145, "250 K": 0.146, "300 K": 0.147, "400 K": 0.147, "500 K": 0.147, "600 K": 0.147}}, "run_times": ["r²SCAN+rVV10 relaxation, perturbation theory and Allen–Feldman sums in our DFT code (104 atoms): 3,303 s on 16 vCPUs (AMD EPYC)."]}